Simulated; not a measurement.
{"formula": "Zr8O2N", "space_group": "P-3m1", "property": "electric field gradients and quadrupole couplings", "method": {"name": "r²SCAN", "program": "dft", "known_error": "In our tests on 74 crystals, 83 quadrupole couplings of various elements lay typically 10% from the measured ones, and within 25% four times in five, though small ones can be far off."}, "notes": ["The gradients are for atoms at rest. Vzz is the tensor's principal value of largest size. A coupling is the size of eQVzz/h, for the isotope's tabulated quadrupole moment Q (Stone, IAEA, INDC(NDS)-0833, 2021). A site's number counts its element's sites in the structure's order."], "caution": "Some of these results are doubtful; see the notes after them.", "values": {"sites": {"Zr1": {"Vzz_1e21_V_per_m2": 9.51, "asymmetry": 0.0, "isotope": "91Zr", "quadrupole_coupling_size_MHz": 40.5, "highest_NQR_line_MHz": 12.1}, "Zr2": {"Vzz_1e21_V_per_m2": -12.6, "asymmetry": 0.02, "isotope": "91Zr", "quadrupole_coupling_size_MHz": 53.6, "highest_NQR_line_MHz": 16.1}, "O": {"Vzz_1e21_V_per_m2": 3.98, "asymmetry": 0.0, "isotope": "17O", "quadrupole_coupling_size_MHz": 2.47, "highest_NQR_line_MHz": 0.74}, "N": {"Vzz_1e21_V_per_m2": -0.9, "asymmetry": 0.0, "Vzz_axis": "along c", "isotope": "14N", "quadrupole_coupling_size_MHz": 0.447, "highest_NQR_line_MHz": 0.335}}}, "structure": {"cell": {"a": 6.806, "c": 5.089}, "sites": [["Zr", "2d", "1/3", "2/3", 0.2343], ["Zr", "6i", 0.1569, 0.8431, 0.7502], ["O", "2d", "1/3", "2/3", 0.7757], ["N", "1a", 0, 0, 0]], "relaxed_in": "r²SCAN", "starting_structure": "a calculated one from the Alexandria database"}, "ground_state": {"method": "r²SCAN", "program": "dft", "energy_above_hull_meV_per_atom": 94, "magnetic_order": "none"}, "notes_on_the_results": {"notes": ["By Löwdin's projections, N's p orbital along the axis of Vzz holds 1.44 electrons, and the two across it 1.39 each on average. These counts move charge from anions to cations, so they compare only between sites with like neighbours, and to about 0.03 electron. In our tests an imbalance of under 0.2 electron followed the gradient poorly.", "At Zr1, Zr2 and O, a coarser mesh of k-points may change the gradient by up to a quarter, or by 0.04 × 10²¹ V/m² where it is small."]}, "run_times": {"this_property": ["r²SCAN single point with electric field gradients (11 atoms, 1,125 k-points): 9 s on 16 vCPUs (AMD EPYC).", "r²SCAN single point with electric field gradients (11 atoms, 576 k-points): 18 s on 4 vCPUs (AMD EPYC).", "r²SCAN single point (11 atoms, 576 k-points): 27 s on 4 vCPUs (AMD EPYC).", "Together these used 5.4 vCPU-minutes."]}}